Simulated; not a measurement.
{"formula": "Na2MoReO6", "space_group": "P2_1/c", "property": "magnetic ordering temperature, exchange couplings and magnons", "method": {"name": "r²SCAN linear response, with a classical Monte Carlo", "program": "The DFT code and UppASD 6.0.2", "known_error": "On insulators it came within a fifth of the measured ordering temperature for 10 of 16 in our first test, but within a quarter for only 3 of 11 in a second, where it gave 0.5 to 5 times the measured one."}, "notes": ["These values belong to the calculated collinear order, which may well not be the real one, and another order would have others.", "The spins are turned slightly, with all the electrons free to relax, and the energy is mapped on E = −Σ J e·e over pairs of unit vectors, so a positive J favours parallel spins.", "The response is on a k-mesh of 294 points, with 412 empty bands and a smearing of 0.1 eV.", "The response leaves out the U with which the crystal was relaxed.", "The model leaves out anisotropy, which can hold a collinear order against a small gain.", "The Curie–Weiss temperature is much rougher than an ordering temperature, and can have the wrong sign where couplings compete.", "A coupling's neighbours are the number of such pairs that an atom of its first site has, on average.", "With the same couplings, quantum spins S would have mean-field and Curie–Weiss temperatures (S + 1)/S times as large as these classical ones.", "The values leave out spin–orbit coupling.", "The remaining notes are on the crystal's structure and ground state.", "The gap in r²SCAN+U may be too narrow, but a U on Mo or W can also open a gap in a crystal that is really a metal.", "r²SCAN+U can choose the wrong magnetic order, or give one to a crystal that really has none."], "caution": "Some of these results are doubtful; see the notes after them.", "structure": {"cell": {"a": 5.42, "b": 5.47, "c": 9.416, "beta": 125.13}, "sites": [["Na", "4e", 0.2548, 0.0252, 0.75], ["Mo", "2a", 0, 0, 0], ["Re", "2d", 0.5, 0, 0.5], ["O", "4e", 0.1966, 0.0111, 0.2599], ["O", "4e", 0.257, 0.7066, 0.0315], ["O", "4e", 0.3278, 0.2256, 0.0328]], "relaxed_in": "r²SCAN+U (U = 2.7 eV on Mo)", "starting_structure": "a calculated one from the Open Quantum Materials Database"}, "values": {"neel_temperature_K": null, "mean_field_temperature_K": null, "curie_weiss_temperature_K": -459, "model_keeps_the_order": false, "magnon_bandwidth_meV": null, "mean_spins_with_what_they_induce_μB": {"Mo": 1.31}, "chief_couplings": [{"pair": "Mo–Mo", "distance_Å": 5.42, "neighbours": 2, "spins": "opposed", "J_meV": -9.7}, {"pair": "Mo–Mo", "distance_Å": 5.44, "neighbours": 4, "spins": "opposed", "J_meV": -23.8}, {"pair": "Mo–Mo", "distance_Å": 5.44, "neighbours": 4, "spins": "parallel", "J_meV": -9.1}, {"pair": "Mo–Mo", "distance_Å": 5.47, "neighbours": 2, "spins": "opposed", "J_meV": -11.6}, {"pair": "Mo–Mo", "distance_Å": 7.7, "neighbours": 2, "spins": "opposed", "J_meV": 19.3}, {"pair": "Mo–Mo", "distance_Å": 7.7, "neighbours": 4, "spins": "parallel", "J_meV": 9.0}, {"pair": "Mo–Mo", "distance_Å": 9.41, "neighbours": 8, "spins": "parallel", "J_meV": -0.7}, {"pair": "Mo–Mo", "distance_Å": 9.41, "neighbours": 4, "spins": "opposed", "J_meV": 0.3}, {"pair": "Mo–Mo", "distance_Å": 9.45, "neighbours": 8, "spins": "parallel", "J_meV": -0.7}, {"pair": "Mo–Mo", "distance_Å": 9.45, "neighbours": 4, "spins": "opposed", "J_meV": 0.3}, {"pair": "Mo–Mo", "distance_Å": 12.17, "neighbours": 4, "spins": "parallel", "J_meV": -5.2}, {"pair": "Mo–Mo", "distance_Å": 12.17, "neighbours": 8, "spins": "opposed", "J_meV": -2.2}, {"pair": "Mo–Mo", "distance_Å": 12.17, "neighbours": 4, "spins": "parallel", "J_meV": -0.5}]}, "ground_state": {"method": "r²SCAN+U", "program": "dft", "energy_above_hull_meV_per_atom": 4, "magnetic_order": "antiferromagnetic"}, "notes_on_the_results": {"notes": ["In this calculation it has a gap of only 0.06 eV. That is judged on a k-mesh, between whose points so narrow a gap may close.", "All of one atom's couplings add up to: Mo +88.7 meV. In such a sum each counts as positive where it favours this order. The model fades them out between 7 and 14 Å, and each sum is of the faded ones, though the chief couplings are given whole. Pairs that the crystal's symmetry relates have different couplings in this order, which no Heisenberg model on a rigid lattice would give. The couplings are therefore averaged, and then add up to: Mo +36.1 meV. In the model, parallel spins lie 77 meV per spin above this order, with the structure held.", "Cooled in UppASD, the model ends in another collinear order, 63 meV per spin below this order. That gain is 77.7% of the cooled state's energy. In that state the Mo–Mo pairs at 5.44 Å that are parallel in this order have a mean cosine of −1.00, and the Mo–Mo pairs at 7.70 Å that are opposed in this order have a mean cosine of +1.00. That is for the averaged couplings. With those that were calculated, a small turn lowers this order's energy markedly, so a canted state or another order may lie lower.", "In a classical Monte Carlo (UppASD) the cooled state orders at 487 K, against 627 K in mean field. Since that state isn't the collinear order that was calculated, neither of its temperatures is given as a value. Couplings from small turns may not hold so far from the calculated order, so they suggest only that turning some spins would lower it.", "The remaining notes are on the crystal's structure and ground state.", "In its magnetic order, a distortion shifts atoms by up to 0.01 Å, which is averaged out in the structure that is given.", "The ground state's band edges weren't searched for again with spin–orbit coupling, so its gap with that may be too wide."]}, "run_times": {"this_property": ["r²SCAN single point (40 atoms, 36 k-points, spin-polarised, light settings): 78 s on 16 vCPUs (Intel Xeon).", "r²SCAN single point with exchange couplings (40 atoms, 294 k-points, spin-polarised): 4.4 h on 32 vCPUs (Intel Xeon).", "UppASD, classical Heisenberg Monte Carlo temperature scan with the model's ground state (4 spins and 172 couplings per cell, supercells of some thousands of spins): 40 s on 16 vCPUs (AMD EPYC).", "Together these used 140 vCPU-hours."]}}